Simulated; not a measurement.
{"formula": "KGdNb6Cl18", "space_group": "R3", "property": "Bader charges", "method": {"name": "r²SCAN+rVV10, with Bader's analysis of the density", "program": "our DFT code", "known_error": "In our tests on over 100 crystals, our DFT code's and VASP's mean charges of an element differed by 0.01 e in the median, and by about 0.3 e at most, in perchlorates, where our DFT code's match a calculation with all the electrons."}, "notes": ["Sites are numbered by element in the order of the structure's list, and are given only where an element's atoms differ by 0.05 e or more.", "A Bader charge is not an oxidation state: in a salt it's usually smaller, and in an alloy it also counts how the atoms share the space.", "Our own script averages the atoms' charges, and gives any maximum of the density on a bond between two like atoms of a non-metal or metalloid to those atoms.", "The remaining notes are on the crystal's structure and ground state.", "The gap of a halide in r²SCAN+rVV10 is typically 25 to 35% too narrow, by our tests.", "r²SCAN+rVV10 can choose the wrong magnetic order, or give one to a crystal that really has none."], "caution": "The crystal's structure or ground state is in some doubt; see the notes after the results.", "structure": {"cell": {"a": 9.247, "c": 25.455}, "sites": [["K", "3a", 0, 0, -0.0007], ["Gd", "3a", 0, 0, 0.2765], ["Nb", "9b", 0.0379, 0.1975, 0.8244], ["Nb", "9b", 0.1749, 0.7058, 0.3981], ["Cl", "9b", 0.0354, 0.2526, 0.2177], ["Cl", "9b", 0.0457, 0.2331, 0.6675], ["Cl", "9b", 0.0571, 0.2454, 0.4451], ["Cl", "9b", 0.1177, 0.7062, 0.0047], ["Cl", "9b", 0.145, 0.7228, 0.7772], ["Cl", "9b", 0.1456, 0.7117, 0.555]], "relaxed_in": "r²SCAN+rVV10", "starting_structure": "a calculated one from the Materials Project"}, "values": {"mean_charges_e": {"K": 0.9, "Gd": 2.12, "Nb": 1.39, "Cl": -0.63}, "charges_of_unlike_sites_e": {"Cl1": -0.68, "Cl2": -0.61, "Cl3": -0.57, "Cl4": -0.71, "Cl5": -0.6, "Cl6": -0.61}, "mean_basin_volumes_Å3": {"K": 22.3, "Gd": 16.3, "Nb": 13.7, "Cl": 27.3}}, "ground_state": {"method": "r²SCAN+rVV10", "program": "our DFT code", "energy_above_hull_meV_per_atom": 0, "magnetic_order": "ferromagnetic", "kind_of_order_is_decided_in_this_method": false}, "notes_on_the_results": {"notes": ["The basins leave out 3% of the cell, where the density is under 0.001 electrons per bohr³.", "The remaining notes are on the crystal's structure and ground state.", "The magnetic order is undecided, since the lowest states are too close to rank with confidence. The spins lie 9.2 Å or more apart and hardly couple, so they would be paramagnetic at all but the lowest temperatures."]}, "run_times": {"this_property": ["Our DFT code, r²SCAN+rVV10 single point with Bader charges (26 atoms, 4×4×4 k-mesh, spin-polarised): 4.3 min on 16 vCPUs (Intel Xeon)."]}}